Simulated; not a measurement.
{"formula": "Ba5(BO3)3(CN)", "space_group": "C222_1", "property": "electric field gradients and quadrupole couplings", "method": {"name": "r²SCAN", "program": "dft", "known_error": "In our tests on 74 crystals, 83 quadrupole couplings of various elements lay typically 10% from the measured ones, and within 25% four times in five, though small ones can be far off."}, "notes": ["The gradients are for atoms at rest. Vzz is the tensor's principal value of largest size. A coupling is the size of eQVzz/h, for the isotope's tabulated quadrupole moment Q (Stone, IAEA, INDC(NDS)-0833, 2021). A site's number counts its element's sites in the structure's order.", "The remaining notes are on the crystal's structure and ground state.", "The gap in r²SCAN is typically 20 to 30% too narrow, by our tests."], "caution": "Some of these results are doubtful; see the notes after them.", "structure": {"cell": {"a": 10.475, "b": 14.746, "c": 8.013}, "sites": [["Ba", "4a", 0.2412, 0, 0], ["Ba", "4b", 0, 0.3609, 0.25], ["Ba", "4b", 0, 0.6449, 0.25], ["Ba", "8c", 0.1361, 0.1282, 0.434], ["B", "4a", 0.6268, 0, 0], ["B", "8c", 0.1948, 0.2102, 0.0306], ["C", "4b", 0, 0.8835, 0.25], ["O", "4a", 0.494, 0, 0], ["O", "8c", 0.1209, 0.1484, 0.117], ["O", "8c", 0.1448, 0.2941, 0.9912], ["O", "8c", 0.1799, 0.3119, 0.488], ["O", "8c", 0.1909, 0.4984, 0.1511], ["N", "4b", 0, 0.9629, 0.25]], "relaxed_in": "r²SCAN", "starting_structure": "a calculated one from the Materials Project"}, "values": {"sites": {"Ba1": {"Vzz_1e21_V_per_m2": -12.5, "asymmetry": 0.75, "isotope": "137Ba", "quadrupole_coupling_size_MHz": 71.2, "highest_NQR_line_MHz": 38.8}, "Ba2": {"Vzz_1e21_V_per_m2": -11.0, "asymmetry": 0.84, "isotope": "137Ba", "quadrupole_coupling_size_MHz": 62.8, "highest_NQR_line_MHz": 34.9}, "Ba3": {"Vzz_1e21_V_per_m2": -15.4, "asymmetry": 0.01, "isotope": "137Ba", "quadrupole_coupling_size_MHz": 88.0, "highest_NQR_line_MHz": 44.0}, "Ba4": {"Vzz_1e21_V_per_m2": -11.7, "asymmetry": 0.87, "isotope": "137Ba", "quadrupole_coupling_size_MHz": 67.0, "highest_NQR_line_MHz": 37.5}, "B1": {"Vzz_1e21_V_per_m2": 2.56, "asymmetry": 0.08, "Vzz_axis": "along b", "isotope": "11B", "quadrupole_coupling_size_MHz": 2.52, "highest_NQR_line_MHz": 1.26}, "B2": {"Vzz_1e21_V_per_m2": 2.65, "asymmetry": 0.03, "Vzz_axis": "at 89° to its shortest bond (to O)", "isotope": "11B", "quadrupole_coupling_size_MHz": 2.6, "highest_NQR_line_MHz": 1.3}, "C": {"Vzz_1e21_V_per_m2": -8.15, "asymmetry": 0.05}, "O1": {"Vzz_1e21_V_per_m2": -5.75, "asymmetry": 0.51, "isotope": "17O", "quadrupole_coupling_size_MHz": 3.56, "highest_NQR_line_MHz": 1.02}, "O2": {"Vzz_1e21_V_per_m2": -5.26, "asymmetry": 0.69, "isotope": "17O", "quadrupole_coupling_size_MHz": 3.26, "highest_NQR_line_MHz": 0.907}, "O3": {"Vzz_1e21_V_per_m2": -5.64, "asymmetry": 0.67, "isotope": "17O", "quadrupole_coupling_size_MHz": 3.49, "highest_NQR_line_MHz": 0.976}, "O4": {"Vzz_1e21_V_per_m2": -5.46, "asymmetry": 0.64, "isotope": "17O", "quadrupole_coupling_size_MHz": 3.38, "highest_NQR_line_MHz": 0.95}, "O5": {"Vzz_1e21_V_per_m2": -5.87, "asymmetry": 0.55, "isotope": "17O", "quadrupole_coupling_size_MHz": 3.63, "highest_NQR_line_MHz": 1.03}, "N": {"Vzz_1e21_V_per_m2": -8.98, "asymmetry": 0.07, "isotope": "14N", "quadrupole_coupling_size_MHz": 4.44, "highest_NQR_line_MHz": 3.41}}}, "ground_state": {"method": "r²SCAN", "program": "dft", "energy_above_hull_meV_per_atom": 20, "magnetic_order": "none"}, "notes_on_the_results": {"notes": ["By Löwdin's projections, B1's p orbital along the axis of Vzz holds 0.58 electrons, and the two across it 0.66 each on average; B2's p orbital along the axis of Vzz holds 0.56 electrons, and the two across it 0.65 each on average. These counts move charge from anions to cations, so they compare only between sites with like neighbours, and to about 0.03 electron. In our tests an imbalance of under 0.2 electron followed the gradient poorly.", "Where the asymmetry is near 1, Vzz's sign and axis say little."]}, "run_times": {"this_property": ["r²SCAN single point with electric field gradients (38 atoms, 72 k-points): 17 s on 16 vCPUs (AMD EPYC).", "r²SCAN single point (38 atoms, 72 k-points): 27 s on 16 vCPUs (AMD EPYC).", "Together these used 12 vCPU-minutes."]}}